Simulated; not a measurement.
{"title": "Electromigration: the electrons' wind on Al as it jumps into a vacancy of PdAl", "method": "Plane-wave PAW DFT, at 570 eV with a Fermi–Dirac smearing of 0.1 eV and no spin–orbit coupling, in a cell of 128 sites at the cold lattice. r²SCAN relaxed this named jump's ends, from shaken starts, and its path, by a nudged elastic band of five images that also tried three routes to the side, and searched its start and top for lower electronic states. Other routes through the crystal weren't searched here. On a spline through that band, and with no further relaxation, 11 images gave self-consistent Hamiltonians on 4×4×4 k-points, which the program projected on s, p and d orbitals on 2×2×2. The highest energy is that of a parabola through the top three. The wind is from our own script, and not from that program. It sets each Hamiltonian into the infinite crystal, solves for the scattered waves at the Fermi level (broadened by 0.06 eV) to all orders, fills them as a current would with one relaxation time for all, and sums their work on the atom and its yielding neighbours. Between images it interpolates the Hamiltonians by a cubic, and takes more points of that wherever the force peaks. PBEsol, RPBE and LAK take the same path, scaled to each one's own volume of the crystal, and start from the same spin state. This is a jump in the bulk, whereas atoms in a thin line mostly move along its boundaries and faces. LAK's energies aren't given.", "our tests": "From cells of 64 sites to ones of 108 or 125, r²SCAN's K changed by 1 to 11% for the own atoms of Al, Cu and Mo, by 9 µΩ·cm (over half of a value near zero) for Rh's, and by 40% for Ni in NiAl. From about 100 sites to twice as many, it changed by 7% for that jump and by 4% for one of Al in CuAl2. Twice as many images changed it by 2% or less for Mn in Cu and Nb in Al3Nb, by 3 and 12 µΩ·cm (17% and nearly all, of values near zero) for Ir in IrAl and Rh in RhSi, and by 6 to 48% for Co in Cu, Rh, Ir, W and Co2Si, whose electronic state seems to switch on the way. A band of 11 images changed it by at most 5% in five crooked jumps, and twice the broadening raised Mo's by 11%. On unrelaxed jumps in PBEsol, a rough second route through the program's own linear response gave the force at the top within about 15% in Cu and Al and 35% in Mo. The single relaxation time is untested, and matters most where electrons and holes nearly cancel.", "lab check": "This method missed its lab check. Against 14 firmly measured effective charges times resistivities, nearly all in noble or simple metals, the main method had the wrong sign in 1 (sodium, whose cold cell distorted), and erred by a factor of 1.7 on average, with a wrong sign counted as tenfold. Against 14 less certain ones it had the wrong sign in 4, and the factor was 3.3. In transition metals its sign was wrong in 3 of 4. Most measurements include the direct force, and laboratories differ severalfold. We found none for Ru, Mo, Rh, Ir, W or a compound.", "host": {"formula": "PdAl", "structure": "B20", "space group": "P2_13 (198)", "a, b and c in r²SCAN, Å": [4.866, 4.866, 4.866]}, "jump": {"sites": "from the Al site to another", "length, Å": 3.01, "in units of a, b and c": [-0.19, 0.31, 0.5], "its path, in r²SCAN": "With its copies this jump leads through the whole crystal."}, "result": {"about": "K is the current's work over the whole jump, divided by the jump's length, the charge e and the current density. It's negative where the atom is pushed along the electrons' flow, towards the anode, and K over the metal's resistivity is the wind's part of this jump's effective charge Z*. The field's direct force isn't in it. An element's measured Z* combines all the jumps that carry it through the crystal, and a solute's also has the flow of vacancies around it.", "the wind's coefficient K, in µΩ·cm, for a current along the jump": {"r²SCAN": -89, "PBEsol": -76, "RPBE": -85, "LAK": -110}, "K with the Fermi level 0.05 eV lower and higher, in r²SCAN": [-86, -84], "direction": "As calculated, with the current along the jump, the wind pushes it along the electrons' flow in each method, and their range is 38% of their mean. K's real sign may be the opposite, since this method often had the wrong sign against the few, uncertain measurements in transition metals.", "the size of its mean force at 10 MA/cm², in r²SCAN, eV/µm": 0.089, "the highest energy over the start, with no current, eV": {"r²SCAN": 1.01, "PBEsol": 1.02, "RPBE": 0.91}, "rates": {"about": "The common logarithm of (kT/h) exp(−E/kT), per second, for this jump once the vacancy is there, with the highest energy as E. The prefactor is assumed, so it may be a power of ten or two off. In our tests, larger cells changed such barriers by up to 7%, or by up to about 2.5 powers of ten at 105 °C.", "105 °C": {"r²SCAN": -0.6, "PBEsol": -0.7, "RPBE": 0.8}, "400 °C": {"r²SCAN": 5.6, "PBEsol": 5.5, "RPBE": 6.3}}}, "along the path, in r²SCAN": {"the atom's progress along the jump at each image, Å": [0.05, 0.3, 0.58, 0.88, 1.19, 1.51, 1.83, 2.14, 2.44, 2.72, 2.97], "energy at each image, eV": [0.0, 0.13, 0.43, 0.74, 0.94, 1.01, 0.93, 0.72, 0.41, 0.13, 0.0], "K in each stretch between images, µΩ·cm": [-35, -73, -128, -153, -142, -124, -104, -73, -36, -14], "its nearest atoms in r²SCAN, Å": {"at the start": ["1 Pd at 2.55", "1 Pd at 2.58", "1 Pd at 2.59", "1 Pd at 2.60", "1 Pd at 2.61", "1 Pd at 2.64", "1 Pd at 2.67", "1 Al at 2.97", "2 Al at 2.99", "1 Al at 3.02", "1 Al at 3.04"], "at the top": ["1 Pd at 2.33", "1 Pd at 2.39", "1 Pd at 2.45", "1 Al at 2.55", "1 Pd at 2.65", "1 Pd at 2.71"]}, "the whole defect's resistivity, µΩ·cm per at.%": {"by our script, with Ziman's formula, along the jump": {"at the start": 53.6, "at the middle image": 52.6}, "at the start, as a mean over directions": {"by that formula": 54.7, "by the program's own solver, in r²SCAN": 51.6}}}, "series": ["The electrons' wind on the host atoms in conductors for wiring"], "structures, in r²SCAN": {"crystal": {"primitive vectors, Å": [[4.8657, 0.0, 0.0], [0.0, 4.8657, 0.0], [0.0, 0.0, 4.8657]], "atoms, Å": ["Al 4.1094 4.1094 4.1094", "Al 3.1892 0.7563 1.6765", "Al 1.6765 3.1892 0.7563", "Al 0.7563 1.6765 3.1892", "Pd 0.7193 0.7193 0.7193", "Pd 1.7136 4.1464 3.1522", "Pd 3.1522 1.7136 4.1464", "Pd 4.1464 3.1522 1.7136"], "supercell, in primitive vectors": [[2, 0, 2], [0, 2, 2], [-2, 0, 2]]}, "the jump's two sites, Å": [[4.1094, 4.1094, 4.1094], [3.1892, 5.622, 6.5423]], "the atom and its nearest at the start, from its first site": ["Al -0.012 0.021 0.041", "Pd 1.476 1.476 1.508", "Pd -2.396 0.034 -0.944", "Pd -0.953 -2.393 0.044", "Pd -0.957 2.44 0.037", "Pd 0.036 -0.953 -2.383", "Pd 0.02 -0.958 2.49", "Pd 2.465 0.04 -0.949", "Al -2.409 -0.896 1.536", "Al 1.5 2.429 -0.888", "Al 2.416 -0.916 1.521", "Al -0.921 1.513 -2.42", "Al 1.511 -2.43 -0.919", "Pd -3.39 1.457 1.492", "Pd 1.479 -3.396 1.476", "Pd 1.473 1.479 -3.377", "Al -3.347 2.428 -0.902", "Al -0.922 -3.344 2.437", "Al -3.35 -2.433 -0.92"], "the atom and its nearest at the top, from its first site": ["Al -0.769 0.682 1.126", "Pd -0.993 2.652 -0.099", "Pd 0.048 -1.06 2.55", "Pd 1.517 1.501 1.462", "Al -2.552 -1.089 1.561", "Pd -2.369 0.056 -0.886", "Pd -3.348 1.454 1.459", "Pd -2.373 0.035 3.861", "Pd -0.928 -2.372 0.063", "Al 1.488 2.412 -0.909", "Al 2.376 -0.9 1.496", "Pd 0.011 3.908 2.443", "Al -0.907 1.49 -2.422", "Al -2.42 3.942 1.518", "Al -3.381 2.441 -0.933", "Al -0.023 0.017 4.848", "Pd 2.483 0.057 -0.95", "Pd 0.039 -0.932 -2.396", "Al 1.466 2.422 3.915", "Al -3.314 2.408 3.911", "Pd -0.972 2.46 4.912"]}, "run_times": ["r²SCAN relaxation of the perfect crystal (8 atoms): 21 s on 8 vCPUs (Intel Xeon).", "r²SCAN relaxations and nudged elastic band in the DFT code (127 atoms): 3,081 s on 16 vCPUs (AMD EPYC).", "r²SCAN single points along a jump, with their models in local orbitals, in the DFT code (127 atoms): 11,960 s on 32 vCPUs (Intel Xeon).", "PBEsol stresses of the perfect crystal, for its volume, in the DFT code (8 atoms): 52 s on 8 vCPUs (Intel Xeon).", "PBEsol single points along a jump, with their models in local orbitals, in the DFT code (127 atoms): 7,317 s on 32 vCPUs (Intel Xeon).", "RPBE stresses of the perfect crystal, for its volume, in the DFT code (8 atoms): 52 s on 8 vCPUs (Intel Xeon).", "RPBE single points along a jump, with their models in local orbitals, in the DFT code (127 atoms): 3,742 s on 32 vCPUs (AMD EPYC).", "LAK stresses of the perfect crystal, for its volume, in the DFT code (8 atoms): 51 s on 8 vCPUs (AMD EPYC).", "LAK single points along a jump, with their models in local orbitals, in the DFT code (127 atoms): 6,085 s on 32 vCPUs (Intel Xeon).", "r²SCAN residual resistivity in the DFT code (127 atoms): 962 s on 16 vCPUs (AMD EPYC 9755)."]}